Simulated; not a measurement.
{"what": "The passage of one Mn atom through monolayer h-BN with a single B vacancy.", "series": ["Metals through monolayer h-BN with a single B vacancy (the metal changes)", "Mn through monolayer h-BN with a single B vacancy, under biaxial tension (the strain changes)", "Mn through openings in monolayer h-BN (the opening changes)"], "method": "Plane-wave PAW DFT in our DFT code, with a smooth cutoff about 510 eV, Gaussian smearing of 0.01 eV, a dipole correction and a search for lower electronic states at each minimum and top. Structures, and every value that names no other method, are from r²SCAN+rVV10 on Γ alone, at its own lattice constant. The values of HSE06+rVV10, rev-vdW-DF2, RPBE are single points at those structures, and not their own minima or saddles. HSE06's rVV10 has our DFT code's own fitted damping. RPBE has no dispersion. The periodic cell is neutral, with one guest, and the sheet free-standing, with no substrate, metal film or field. Energies are static, with no zero-point or thermal terms, and with collinear spin and no spin–orbit coupling.", "search": "The learned potential PET-MAD-S 1.6 proposed the structures: it dropped the atom on up to ten spots of each face (or of one, where they're alike) and put it at 16 random places in the sheet, all within 2.3 Å of the defect's middle, and relaxed 8 ways through, of which 1 had its minima relaxed in DFT. The minima and tops given here were then relaxed in r²SCAN+rVV10, with every atom free and the cell fixed, the tops by a climbing elastic band. The atom was also dropped into the widest channel in r²SCAN+rVV10 itself. The path is the lowest over all those hops, which may be joined through copies by symmetry. Hops that looked far lower than the highest weren't climbed. No path was tried on which the atom stays behind in place of one of the sheet's, so a lower route may exist.", "lab_check": "The barriers are unchecked, as we found no measured one for a metal's passage through a known opening. Against related measurements, mostly on supported sheets or bulk crystals, r²SCAN+rVV10 missed two of our marks. Taking a top under the free atom's energy plus 0.3 eV as passable, it gave 4 of 5 reported outcomes (3 of them inferred with DFT's help), but not the only one that was blocked, Au at bilayer silica. For K on graphene it gave a binding 46% (0.46 eV) stronger, and a height just over 7% lower, than those on graphite, against marks of 25% and 7%. It met our marks on 6 bond lengths in graphene's holes (1.2% off on average; 4 are EXAFS fits of N-doped carbon powders) and on adatoms' sites and magnetism (5 of 6 right, but not Co's site).", "known_errors": "The search can miss a lower path or minimum. A second one, with other random starts and twice the effort, moved 5 of 58 random cases' barriers by over 0.1 eV: one down by 0.4 eV (53%), and four up by 8 to 14%. Another learned potential led DFT to a barrier over 0.1 eV lower in 2 of 27 (by 4 to 5%), and to such a deeper minimum in 1 of 28 (by 7% of its binding). Cells about twice as large moved 10 barriers by 0.05 eV on average (1.5% of their mean, but 45% of the smallest), and their binding energies by up to 7%, though the cases that depend most on the k-mesh weren't among them. In 4 cases VASP, on the same structures, differed by up to 0.02 eV in the barrier (at most 8%) and up to 0.13 eV in the binding energy (29% of that one).", "definitions": "A minimum counts if the guest has pulled none of the sheet's atoms from its place and lies within 3.1 Å of the defect's axis, or else only where no other was found. A landing is the lowest such one that an atom dropped from that side relaxed into, which can lie within the sheet, or at which the proposed paths stopped at over 0.5 Å from the middle on that side, if the way from there has the same top. A barrier is the path's top over that landing, so it leaves out the energy to get away again afterwards. The binding energy is the free atom's and the empty sheet's, less that of the deepest minimum that counts, which needn't lie on the path. A height is over the sheet's middle plane, as that lies about the atom. The solid metal is Mn started in its antiferromagnetic γ form, which in r²SCAN+rVV10 slides to bcc.", "empty_sheet": {"cell": "N36B35", "unstrained_lattice_constant_A": 2.499, "faces_are_alike": true, "widest_straight_channel_radius_to_the_nuclei_A": 1.56, "buckling_A": 0.51, "cell_moment_muB": {"r²SCAN+rVV10": 1.0, "HSE06+rVV10": 1.0, "rev-vdW-DF2": 1.0, "RPBE": 1.0}, "highest_filled_and_lowest_empty_level_from_the_upper_vacuum_eV": {"r²SCAN+rVV10": [-6.07, -4.8], "HSE06+rVV10": [-6.62, -4.47]}, "about": "This is the lowest form that was found from starts near the plain cut. One whose atoms have hopped to other sites could be lower.", "largest_move_as_the_opening_relaxed_A": 0.3}, "free_atom_moment_muB": {"r²SCAN+rVV10": 5.0, "HSE06+rVV10": 5.0, "rev-vdW-DF2": 5.0, "RPBE": 5.0}, "outcome": "In r²SCAN+rVV10 the opening holds the atom 7.9 eV more tightly than the perfect sheet does, so getting away costs more than passing.", "energies": {"barrier_from_above_eV": {"r²SCAN+rVV10": 0.66, "HSE06+rVV10": 0.62, "rev-vdW-DF2": 0.75, "RPBE": 0.74}, "binding_energy_eV": {"r²SCAN+rVV10": 8.11, "HSE06+rVV10": 7.72, "rev-vdW-DF2": 8.31, "RPBE": 7.68}, "top_over_the_free_atom_eV": {"r²SCAN+rVV10": -7.45, "HSE06+rVV10": -7.1, "rev-vdW-DF2": -7.57, "RPBE": -6.94}, "deepest_minimum_over_the_solid_metal_eV": {"r²SCAN+rVV10": -4.65}, "top_over_the_solid_metal_eV": {"r²SCAN+rVV10": -3.99}, "deepest_minimum_over_an_adatom_on_the_perfect_sheet_eV": {"r²SCAN+rVV10": -7.94, "HSE06+rVV10": -7.54, "rev-vdW-DF2": -8.15, "RPBE": -7.75}, "top_over_an_adatom_on_the_perfect_sheet_eV": {"r²SCAN+rVV10": -7.28, "HSE06+rVV10": -6.92, "rev-vdW-DF2": -7.41, "RPBE": -7.01}}, "agreement": {"barrier_from_above": "The 4 functionals span 0.13 eV (20% of r²SCAN+rVV10's value), and agree on the sign.", "binding_energy": "The 4 functionals span 0.63 eV (8% of r²SCAN+rVV10's value), and agree on the sign.", "top_over_the_free_atom": "The 4 functionals span 0.63 eV (8% of r²SCAN+rVV10's value), and agree on the sign."}, "rates": {"about": "log₁₀ of the passages a second of an atom at the upper landing, by Arrhenius's law with an assumed, and not calculated, attempt frequency of 10¹³ per second. It leaves out getting away on the far side, and the atom's leaving by easier ways.", "at_100_C": {"r²SCAN+rVV10": 4.1, "HSE06+rVV10": 4.6, "rev-vdW-DF2": 2.9, "RPBE": 3.0, "spread_in_decades": 1.8}, "at_400_C": {"r²SCAN+rVV10": 8.1, "HSE06+rVV10": 8.4, "rev-vdW-DF2": 7.4, "RPBE": 7.5, "spread_in_decades": 1.0}}, "landing_from_above": {"height_A": 1.07, "nearest_neighbours_A": {"N": [1.8, 1.84, 1.84]}, "guest_hirshfeld_moment_muB": 3.64, "guest_bader_charge_e": 1.43, "largest_move_of_a_sheet_atom_A": 1.04, "cell_moment_muB": {"r²SCAN+rVV10": 4.0, "HSE06+rVV10": 4.0, "rev-vdW-DF2": 4.0, "RPBE": 4.0}, "highest_filled_and_lowest_empty_level_from_the_upper_vacuum_eV": {"r²SCAN+rVV10": [-4.24, -3.62], "HSE06+rVV10": [-5.24, -3.27]}}, "top_of_the_path": {"height_A": 0.0, "nearest_neighbours_A": {"N": [1.79, 1.8, 1.8], "B": [2.38, 2.38]}, "guest_hirshfeld_moment_muB": 3.55, "guest_bader_charge_e": 1.51, "largest_move_of_a_sheet_atom_A": 0.65, "cell_moment_muB": {"r²SCAN+rVV10": 4.0, "HSE06+rVV10": 4.0, "rev-vdW-DF2": 4.0, "RPBE": 4.0}, "highest_filled_and_lowest_empty_level_from_the_upper_vacuum_eV": {"r²SCAN+rVV10": [-5.38, -3.18], "HSE06+rVV10": [-6.31, -2.84]}, "energy_of_bending_the_sheet_alone_eV": 0.93}, "path": {"about": "From above to below, in r²SCAN+rVV10. Energies count from the landing from above, and the images' include the smearing's entropy.", "steps": [{"minimum_eV": 0.0, "height_A": 1.07, "nearest_neighbours_A": {"N": [1.8, 1.84, 1.84]}}, {"hop": "climbed", "top_eV": 0.66, "images_height_A": [1.07, 1.03, 0.84, 0.0, -0.95, -1.07], "images_eV": [0.0, 0.07, 0.29, 0.66, 0.19, 0.0], "images_cell_moment_muB": [4.0, 4.0, 4.0, 4.0, 4.0, 4.0]}, {"minimum_eV": 0.0, "height_A": -1.07, "nearest_neighbours_A": {"N": [1.8, 1.84, 1.84]}}], "crosses_this_far_from_the_axis_A": 0.2}, "structures": {"about": "Cartesian positions in Å, from r²SCAN+rVV10, of the guest and of 24 of the sheet's atoms about its way.", "cell": [[14.996, 0.0, 0.0], [-7.498, 12.987, 0.0], [0.0, 0.0, 14.0]], "empty": ["N 1.34 -0.78 0.00", "B -1.26 2.16 0.10", "N 0.02 1.59 0.26", "N -1.25 3.62 0.09", "B 1.22 -2.18 0.00", "N 2.50 -2.89 0.01", "B 2.50 0.03 0.00", "N 3.75 -0.72 -0.01", "B 1.28 2.18 0.10", "N 2.52 1.46 0.01", "B 0.00 4.34 0.08", "N 1.26 3.63 0.08", "B 3.74 -2.16 0.00", "B 3.76 2.18 0.00", "N -3.76 -0.73 -0.09", "B -3.75 -2.17 -0.08", "N -2.51 -2.91 -0.08", "B -2.50 0.01 -0.10", "N -1.37 -0.81 -0.26", "B -3.75 2.16 0.00", "N -2.50 1.44 0.00", "B 0.00 -4.35 0.00", "B -1.25 -2.20 -0.10", "N -0.01 -2.91 -0.02"], "landing_from_above": ["Mn 0.02 -0.01 1.51", "N 1.37 -0.79 0.61", "B -1.23 2.22 0.42", "N 0.05 1.68 0.78", "N -1.25 3.63 0.09", "B 1.25 -2.20 0.33", "N 2.50 -2.90 0.08", "B 2.53 0.01 0.33", "N 3.76 -0.72 0.08", "B 1.28 2.25 0.37", "N 2.51 1.47 0.29", "B 0.00 4.35 -0.03", "N 1.27 3.65 0.02", "B 3.75 -2.16 0.02", "B 3.75 2.17 0.05", "N -3.77 -0.73 0.09", "B -3.76 -2.18 -0.03", "N -2.53 -2.92 0.01", "B -2.54 -0.04 0.42", "N -1.43 -0.88 0.78", "B -3.73 2.15 0.15", "N -2.48 1.43 0.39", "B -0.01 -4.34 0.05", "B -1.31 -2.23 0.36", "N -0.02 -2.91 0.28"], "top_of_the_path": ["Mn -0.21 0.12 0.00", "N 1.34 -0.77 0.00", "B -1.23 2.23 0.42", "N 0.00 1.67 0.90", "N -1.26 3.66 0.28", "B 1.25 -2.18 -0.23", "N 2.51 -2.90 -0.15", "B 2.52 0.01 0.22", "N 3.76 -0.72 0.14", "B 1.27 2.25 0.62", "N 2.50 1.45 0.44", "B 0.01 4.37 0.31", "N 1.27 3.67 0.41", "B 3.74 -2.16 0.00", "B 3.75 2.17 0.31", "N -3.80 -0.74 -0.28", "B -3.78 -2.19 -0.31", "N -2.54 -2.94 -0.41", "B -2.55 -0.05 -0.42", "N -1.44 -0.84 -0.90", "B -3.70 2.14 0.00", "N -2.42 1.40 0.00", "B 0.00 -4.33 -0.31", "B -1.31 -2.23 -0.62", "N -0.01 -2.89 -0.45"]}, "run_times": ["relaxation with r²SCAN+rVV10 in our DFT code (2 atoms): 4 s on 8 vCPUs (AMD EPYC).", "starting structures, relaxed by the learned potential PET-MAD-S 1.6 (71 atoms): 75 s on 4 vCPUs (AMD EPYC).", "r²SCAN+rVV10 relaxations in our DFT code, with searches for lower electronic states, 17 runs (71 to 72 atoms): 71 to 268 s each on 16 vCPUs (AMD EPYC).", "a search for resting places and paths, by the learned potential PET-MAD-S 1.6 (72 atoms): 377 s on 8 vCPUs (Intel Xeon).", "r²SCAN+rVV10 climbing elastic band in our DFT code, with a search for lower electronic states at its top, 2 runs (72 atoms): 532 to 583 s each on 16 vCPUs (AMD EPYC).", "single points in our DFT code, with searches for lower electronic states, by r²SCAN+rVV10, rev-vdW-DF2, RPBE, 4 runs (1 to 72 atoms): 64 to 183 s each on 16 vCPUs (AMD EPYC).", "HSE06+rVV10 single point in our DFT code, started from r²SCAN+rVV10's, with searches for lower electronic states (72 atoms): 23 s on one H100.", "HSE06+rVV10 single point in our DFT code, started from r²SCAN+rVV10's, with searches for lower electronic states, 3 runs (1 to 72 atoms): 12 to 27 s each on one H200.", "single points in our DFT code, with searches for lower electronic states, by r²SCAN+rVV10 (71 atoms): 66 s on 16 vCPUs (AMD EPYC).", "r²SCAN+rVV10 relaxation of the solid metal in our DFT code (2 atoms): 24 s on 8 vCPUs (AMD EPYC)."]}